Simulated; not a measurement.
{"formula": "MnNi3Al2", "space_group": "P-3m1", "property": "altermagnetism and spin splitting", "method": {"name": "r²SCAN", "program": "dft", "known_error": "Its classing of a given order agreed with a second analysis for all 137 antiferromagnets in our tests, so it is as sure as the calculated order and structure."}, "notes": ["The remaining notes are on the crystal's structure and ground state.", "r²SCAN can give a metal moments that are too large, or that the real one lacks, and can choose the wrong order."], "structure": {"cell": {"a": 4.056, "c": 5.006}, "sites": [["Mn", "1a", 0, 0, 0], ["Ni", "1b", 0, 0, 0.5], ["Ni", "2d", "1/3", "2/3", 0.1705], ["Al", "2d", "1/3", "2/3", 0.6708]], "relaxed_in": "r²SCAN", "starting_structure": "a calculated one from the Alexandria database"}, "values": {"is_altermagnet": false, "largest_spin_moment_within_a_sphere_μB": 3.61}, "ground_state": {"method": "r²SCAN", "program": "dft", "energy_above_hull_meV_per_atom": 10, "magnetic_order": "antiferromagnetic"}, "notes_on_the_results": {"notes": ["In the calculated order, spins are parallel out to 2.90 Å, and opposed in 1/3 of the Ni2–Ni2 pairs at 4.05 Å and in none of the Mn–Mn pairs at 4.06 Å. An element's sites are numbered as they come in the structure. The real crystal's pattern can be another.", "It isn't an altermagnet, since a translation takes one spin's atoms to the other's, which makes the two spins' bands the same at every k-point. None of the orders that were searched is one."]}}